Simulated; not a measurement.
{"formula": "AgCoF6", "space_group": "P-1", "property": "lattice thermal conductivity", "of": {"temperature_K": 300}, "method": {"name": "the phonons' Boltzmann equation with three-phonon, four-phonon and isotope scattering but none by spins, and wave-like tunnelling between branches, on forces from r²SCAN+U+rVV10", "program": "The DFT code, phono3py 4.13 and FourPhonon 1.3, with our own scripts for the force constants", "known_error": "In our test of r²SCAN near 300 K on 44 crystals that are bonded in three dimensions, it lay typically 13% above single crystals' measured values and 50% above polycrystals', and one in ten was off by a factor of 2. None of those was a metal or a magnet, or held hydrogen."}, "notes": ["The crystal is taken as perfectly ordered, and any mixing of its elements on one kind of site, as in a solid solution, would usually lower the conductivity, and greatly if their masses differ widely.", "The conductivity is a mean over directions, for the perfect lattice as it is at 0 K, whether or not that survives to this temperature.", "The force constants were fitted to the forces in 86 randomly displaced supercells, with Born charges found by perturbation theory with PBEsol+U, on the crystal as relaxed in that, with a U of 3.32 eV on Co.", "The forces are those of the antiferromagnetic state that was calculated, at 0 K. Heat that the spins carry is left out, and so is their scattering of phonons. That scattering would lower the lattice's part, above all where the spins are disordered. In our test at 300 K, MnF₂, MnO and MnTe, and NiO and Fe₂O₃ with a U, came out at 0.7 to 1.4 times their measured conductivities, but Cr₂O₃ at 3.4 times.", "The strongest bonds set the cubic forces' share, which says little of a loosely held atom.", "The carriers' medians are weighted by the heat that each mode carries, and that of the free path needn't be the product of the other two. These medians follow whichever modes still carry the heat, so more scattering can raise them.", "The carriers' speed along a direction is only its part that way, and the figures that name no direction are of the mean.", "Branches are counted from the lowest at each wavevector.", "The phonons' mesh has 1,331 wavevectors, and a listed mode's share of the heat is that of all its equivalent wavevectors together. The modes nearest Γ also stand for the longer waves that the mesh misses, so their shares, and those of the lowest frequencies, depend on the mesh.", "Tunnelling between branches is in the conductivity, and is left out of the shares of the heat and of the medians.", "An element's sites are numbered in the order in which the structure lists them.", "The heat capacity and the diffusivity too are the vibrations' alone.", "Wavevectors q are in the reciprocal axes of the conventional cell.", "The remaining notes are on the crystal's structure and ground state.", "In our tests on five chlorides and bromides, the gap in r²SCAN with a U was up to 1.5 eV too narrow. We have tested no fluoride, whose gap may be several eV too narrow.", "r²SCAN+U+rVV10 can choose the wrong magnetic order, or give one to a crystal that really has none."], "values": {"conductivity_W_per_m_K": 4.1, "conductivity_by_axis_W_per_m_K": {"a": 4.5, "b": 3.0, "c": 5.6}, "principal_conductivities_W_per_m_K": [2.1, 4.5, 5.7], "isotopically_pure_conductivity_W_per_m_K": 4.1, "conductivity_in_100_nm_grains_W_per_m_K": 3.3, "conductivity_by_axis_within_one_100_nm_grain_W_per_m_K": {"a": 3.7, "b": 2.4, "c": 4.6}, "frequency_below_which_heat_is_carried_in_100_nm_grains_cm-1": {"50%": 61, "90%": 176}, "percent_of_heat_by_the_lowest_three_branches_in_100_nm_grains": 78, "lattice_thermal_diffusivity_mm2_per_s": 1.5, "isochoric_heat_capacity_MJ_per_m3_K": 2.76, "heat_carriers": {"median_free_path_nm": 14, "median_speed_km_per_s": 2.7, "median_lifetime_ps": 5.0, "percent_of_heat_capacity_that_carries_half_the_heat": 1.8}, "heat_carriers_along_the_best_direction": {"median_speed_km_per_s": 2.2, "median_lifetime_ps": 4.4, "percent_of_heat_capacity_that_carries_half_the_heat": 1.4}, "heat_carriers_along_the_worst_direction": {"median_speed_km_per_s": 1.9, "median_lifetime_ps": 6.3, "percent_of_heat_capacity_that_carries_half_the_heat": 0.46}, "frequency_below_which_heat_is_carried_cm-1": {"50%": 54, "90%": 156}, "percent_of_heat_by_frequency_cm-1": {"0 to 50": 46, "50 to 100": 36, "100 to 150": 7, "150 to 200": 4, "200 to 250": 2, "250 to 300": 2, "over 300": 3}, "percent_of_heat_by_branch": {"1": 30, "2": 31, "3": 21, "4": 3, "5": 2, "6": 2, "7 to 24": 11}, "modes_that_carry_the_most_heat": [{"branch": 3, "at": "q = (0, 1/11, 1/11)", "equivalent_wavevectors": 2, "frequency_cm-1": 26, "speed_km_per_s": 4.4, "lifetime_ps": 27, "percent_of_heat": 1.6}, {"branch": 3, "at": "q = (0, 0, 1/11)", "equivalent_wavevectors": 2, "frequency_cm-1": 28, "speed_km_per_s": 4.7, "lifetime_ps": 24, "percent_of_heat": 1.4}, {"branch": 3, "at": "q = (1/11, 0, 0)", "equivalent_wavevectors": 2, "frequency_cm-1": 24, "speed_km_per_s": 3.7, "lifetime_ps": 28, "percent_of_heat": 1.2}, {"branch": 3, "at": "q = (1/11, 1/11, 0)", "equivalent_wavevectors": 2, "frequency_cm-1": 28, "speed_km_per_s": 3.9, "lifetime_ps": 24, "percent_of_heat": 1.1}, {"branch": 2, "at": "q = (0, 1/11, 1/11)", "equivalent_wavevectors": 2, "frequency_cm-1": 23, "speed_km_per_s": 3.8, "lifetime_ps": 26, "percent_of_heat": 1.1}, {"branch": 2, "at": "q = (0, 0, 1/11)", "equivalent_wavevectors": 2, "frequency_cm-1": 20, "speed_km_per_s": 3.6, "lifetime_ps": 29, "percent_of_heat": 1.0}, {"branch": 1, "at": "q = (1/11, 1/11, 0)", "equivalent_wavevectors": 2, "frequency_cm-1": 14, "speed_km_per_s": 3.1, "lifetime_ps": 31, "percent_of_heat": 0.9}, {"branch": 1, "at": "q = (0, 1/11, 1/11)", "equivalent_wavevectors": 2, "frequency_cm-1": 18, "speed_km_per_s": 3.5, "lifetime_ps": 26, "percent_of_heat": 0.9}], "heat_capacity_weighted_anharmonic_linewidth_percent_of_frequency": 3.4, "cubic_forces_at_classical_thermal_displacements_percent_of_harmonic": 20, "four_phonon_percent_of_heat_carrying_phonons_scattering": 14, "tunnelling_percent_of_conductivity": 8}, "structure": {"cell": {"a": 4.846, "b": 4.898, "c": 5.343, "alpha": 64.71, "beta": 89.09, "gamma": 63.6}, "sites": [["Ag", "1a", 0, 0, 0], ["Co", "1f", 0.5, 0, 0.5], ["F", "2i", 0.1056, 0.1456, 0.2536], ["F", "2i", 0.2424, 0.1749, 0.7477], ["F", "2i", 0.456, 0.4161, 0.2861]], "relaxed_in": "r²SCAN+U+rVV10 (U = 2.3 eV on Co)", "starting_structure": "a calculated one, made by putting other elements into a structure from the Materials Project or the Crystallography Open Database and relaxing it with the learned potential PET-OMat"}, "ground_state": {"method": "r²SCAN+U+rVV10", "program": "dft", "energy_above_hull_meV_per_atom": 14, "magnetic_order": "antiferromagnetic"}, "notes_on_the_results": {"notes": ["The direction of the lowest principal value lies 5° from the normal to a and c.", "The conductivity would be 16% higher without four-phonon scattering, and 1% lower in the relaxation-time approximation.", "Our own correction for the longest sound waves, which phono3py's mesh samples poorly, gives 9% of the conductivity.", "The grains' walls are taken to scatter every phonon. The conductivity in grains includes 0.31 W/(m K) of tunnelling, which was calculated again with the walls' scattering added to the modes' widths. The values by axis within one grain include tunnelling.", "Tunnelling isn't calculated again for the mean values without four-phonon scattering and with one isotope of each element, but is held at 0.31 W/(m K).", "By the fitted force constants, the lowest optical mode at Γ is 114 cm⁻¹, with 100% of its kinetic energy on F (47% on F2 and 32% on F1); and the lowest mode of the waves that double the cell, at q = (0, 1/2, 0), is 39 cm⁻¹, with 44% of its kinetic energy on Ag, 33% on F (15% on F1 and 14% on F2) and 23% on Co. Under 40 cm⁻¹ the fit can be off by tens of cm⁻¹, and can hide a weak instability. A mode can be low because its atoms are heavy, so these shares needn't show which atom is held most loosely.", "A separate calculation of its harmonic spectrum, by frozen waves, found no imaginary mode at its own wavevectors."]}, "run_times": {"this_property": ["Drawing of randomly displaced supercells: 2 s on 4 vCPUs (AMD EPYC).", "r²SCAN+U+rVV10 single point, 90 runs (spin-polarised): from 13 s (48 atoms, 12 k-points) to 96 s (80 atoms, 18 k-points) on 16 vCPUs, summing to 65 min.", "PBEsol+U single point, 4 runs (16 atoms, spin-polarised): from 10 s (24 k-points, light settings) to 16 s (60 k-points) on 4 vCPUs (AMD EPYC), summing to 52 s.", "PBEsol+U single point (16 atoms, 192 k-points, spin-polarised): 22 s on 16 vCPUs (AMD EPYC).", "PBEsol+U search for the lowest filling of the orbitals, 2 runs (16 atoms, spin-polarised, light settings): 8 s (18 k-points) and 10 s (12 k-points) on 4 vCPUs (AMD EPYC).", "PBEsol+U relaxation, 3 runs (16 atoms, spin-polarised): from 13 s (90 k-points, 2 steps) to 33 s (96 k-points, 9 steps) on 16 vCPUs, summing to 73 s.", "PBEsol+U single point with band energies, 3 runs (16 atoms, 196 k-points, spin-polarised): from 20 s (bands at 30 k-points) to 37 s (bands at 306 k-points) on 16 vCPUs (AMD EPYC), summing to 80 s.", "PBEsol+U DFPT permittivity and Born charges with their ground state (16 atoms, 196 k-points, further k-points of its own for the field's response, spin-polarised): 3.6 min on 16 vCPUs (AMD EPYC).", "phono3py and FourPhonon, phonon Boltzmann transport with three-phonon scattering and randomly sampled four-phonon processes, after a fit of force constants to given forces (8 atoms, 1,331 three-phonon q-points): 12 min on 16 vCPUs (AMD EPYC).", "Together these used 22 vCPU-hours."]}}